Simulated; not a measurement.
{"fragment": "I", "formula": "I", "face": "Ni(111)", "about": "Part of a network of reactions for the thermal atomic layer deposition of Ni on itself. The slab was cut from the crystal at rev-vdW-DF2's lattice (a = 3.497 Å), and is 6.1 Å thick, with its lowest 50% of atoms held. It's a magnet in rev-vdW-DF2, with up to 0.7 μB on an atom, and the learned potentials that proposed its structures take no spin. In rev-vdW-DF2's tests of this slab with Cl, CO and an adatom, a finer k-mesh than the energies' moved an energy of adsorption by up to 0.01 eV (0.8%), a wider cell (where the site was the same) by 0.007 eV (0.4%), and more held layers by 0.01 eV (0.6%), where the percentages are of those energies' mean size. r²SCAN+rVV10 makes the clean slab a stronger magnet than rev-vdW-DF2 does (0.81 μB an atom against 0.65), and can stand apart on it: counted from CH₄ and H₂, it puts a C atom 0.48 eV higher, against at most 0.13 on the pure metals without spin.", "method": "Plane-wave PAW DFT. rev-vdW-DF2 made the structures and vibrations, from starts that learned potentials proposed, and r²SCAN+rVV10, optB88-vdW and RPBE are single points on those structures. optB88-vdW is close kin to rev-vdW-DF2, so their agreement shows little, and RPBE has no dispersion, so it binds large fragments too weakly. A star marks what is adsorbed. Each fragment is alone in its cell on a clean face, where a film that grows is crowded and rough. Energies are electronic, with no zero-point energy unless they say so. The slab is Ni64, with its lowest 32 atoms held, in a cell of 0.85 nm² by 22.5 Å, with a dipole correction. Its k-mesh is 2×2 shifted for structures and 3×3 shifted for energies, which are extrapolated from a Gaussian smearing of 0.2 eV. Each energy had a search for lower electronic states. rev-vdW-DF2's also tested for a magnet, and the other methods have spin only where it found one. Free molecules and solids were relaxed in rev-vdW-DF2 too, in cells and meshes of their own, and each method has one cutoff for them and the slab. Atoms count as bonded within 1.22 times the sum of their covalent radii plus 0.1 Å, and hollows of different stacking aren't told apart. Wavenumbers are with the slab held still, so by the reduced mass the stretch of a bond to one of its atoms is too low, by up to about half where that atom is much the lighter.", "search": "The learned potential PET-MAD relaxed 32 starts, which were made by docking it at random sites. Another learned potential relaxed 48 more starts. DFT relaxed 3 of the proposed structures.", "known_errors": ["Against 9 binding energies of H, O and small molecules on Ru, Rh and Ir, derived from measurements, the mean absolute error was 0.33 eV (29% of the mean size) in rev-vdW-DF2, 0.49 (43%) in r²SCAN+rVV10, 0.33 (29%) in optB88-vdW and 0.29 (25%) in RPBE. In rev-vdW-DF2, all of them were too strong. RPBE's error is mostly that of NH₃ and two alkanes, which it binds too weakly or not at all. In rev-vdW-DF2, 7 differences between them of over 0.2 eV (0.61 on average) were 25% off, and 100% had the right sign. So rev-vdW-DF2 missed our pass mark (0.2 eV and 25%, with differences under 50% off and 85% right in sign). Trends between faces are barely tested. No measured case had a halogen, a precursor or a large ligand, or was on Mo or a compound.", "A random 75 early fragments were searched again, about three times as hard and from another seed. In rev-vdW-DF2 that found a state over 0.1 eV lower (3% of a mean formation energy) in 6 of them, by at most 0.8 eV. The larger ones among them had had about 50 to 65 starts on PET-MAD, where later ones have 112."], "adsorption_energy_eV": {"reaction": "I(g) → I*", "unpaired_electrons_in_the_gas": 1, "rev-vdW-DF2": -3.19, "r²SCAN+rVV10": -3.41, "optB88-vdW": -3.14, "RPBE": -2.49, "range": "0.92 eV, 30% of their mean size (0.27 eV without RPBE)", "signs": "agree"}, "formation_energy_eV": {"reaction": "HI(g) → I* + 0.5 H2(g)", "rev-vdW-DF2": -2.06, "r²SCAN+rVV10": -2.32, "optB88-vdW": -2.06, "RPBE": -1.46, "range": "0.86 eV, 44% of their mean size (0.26 eV without RPBE)", "signs": "agree"}, "desorption": {"about": "Whole, by detailed balance with an ideal gas, assuming that every collision sticks with no barrier, on 15 sites a nm². It may react sooner. The adsorbate's atoms vibrate harmonically on a rigid slab, with imaginary modes and those under 50 cm⁻¹ raised to that, which understates the entropy of what is loosely bound.", "°C": [200, 300, 400], "rev-vdW-DF2_zero_point_change_on_adsorbing_eV": 0.01, "free_energy_of_adsorption_at_10_Pa_eV": {"rev-vdW-DF2": [-2.19, -1.99, -1.78], "r²SCAN+rVV10": [-2.41, -2.21, -2.0], "optB88-vdW": [-2.14, -1.93, -1.73], "RPBE": [-1.49, -1.29, -1.08]}, "log10_rate_constant_per_s": {"rev-vdW-DF2": [-19.5, -13.6, -9.5], "r²SCAN+rVV10": [-21.8, -15.6, -11.2], "optB88-vdW": [-18.9, -13.2, -9.1], "RPBE": [-12.0, -7.5, -4.3], "range": [9.8, 8.1, 6.9], "range_without_RPBE": [2.9, 2.4, 2.1]}}, "in_rev-vdW-DF2": {"bonded": "I to 3 Ni", "bonds_to_the_slab_Å": {"I1–Ni(s)": [2.55, 2.56, 2.56]}, "bader_charge_e": -0.14, "work_function_eV": {"clean": 5.33, "with_it": 4.99}, "d_band_centre_of_the_bonded_atoms_when_clean_eV": -1.46, "moment_of_the_cell_μB": {"clean": 41.45, "with_it": 41.24}, "largest_move_of_a_slab_atom_Å": 0.07, "wavenumbers_cm-1": "58 59 124", "poses_and_their_eV_above_it_on_the_structures_mesh": [["I to 3 Ni", 0.0], ["I to 3 Ni", 0.04]], "structure_Å": "I1 0.00 0.00 2.12; Ni(s) 1.28 0.74 0.04; Ni(s) -1.29 0.74 0.04; Ni(s) 0.00 -1.48 0.04"}, "run_times": ["a search for a fragment's poses with the learned potential PET-MAD (65 atoms): 40 s on 16 vCPUs (AMD EPYC).", "relaxations with a learned potential, and not DFT (65 atoms): 2 s on one shared H100.", "rev-vdW-DF2 relaxation of a slab, 4 runs (64 to 65 atoms): 78 to 353 s each on 16 vCPUs (AMD EPYC, Intel Xeon).", "rev-vdW-DF2 single point on a slab, with a search for lower electronic states, 3 runs (64 to 65 atoms): 145 to 169 s each on 16 vCPUs (AMD EPYC, Intel Xeon).", "r²SCAN+rVV10 single point on a slab, with a search for lower electronic states, 2 runs (64 to 65 atoms): 318 to 550 s each on 16 vCPUs (AMD EPYC, Intel Xeon).", "optB88-vdW single point on a slab, with a search for lower electronic states, 2 runs (64 to 65 atoms): 158 to 468 s each on 16 vCPUs (AMD EPYC, Intel Xeon).", "RPBE single point on a slab, with a search for lower electronic states, 2 runs (64 to 65 atoms): 230 to 316 s each on 16 vCPUs (Intel Xeon).", "rev-vdW-DF2 force constants of an adsorbate by finite differences in the DFT code (65 atoms): 268 s on 16 vCPUs (Intel Xeon)."]}